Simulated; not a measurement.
{"formula": "Zr2NiRuBi2", "space_group": "I-42d", "property": "Seebeck coefficient against doping and temperature", "of": {"carriers": "electrons"}, "method": {"name": "Boltzmann equation at a constant relaxation time, on HSE06's bands with spin–orbit coupling, as our own script fitted them to its levels and r²SCAN's", "program": "The DFT code and BoltzTraP2 26.3.1", "known_error": "In our tests on 16 doped crystals with gaps under 1 eV in r²SCAN, it missed 66 measured coefficients by 20 μV/K in the median, and nine in ten by under 70."}, "notes": ["BoltzTraP2 interpolated the bands from 154 k-points that symmetry leaves distinct, and misses further points near the edges by about 2 meV.", "In an intermetallic compound of a transition metal, HSE06 can make the gap far too wide.", "Each mass is that of one parabolic band with as many electrons and the same conductivity or Seebeck coefficient. Those are of the electrons alone, and count the undoped crystal's own among them.", "The values without an axis are for grains of all orientations side by side.", "While one sign of carrier conducts, the coefficient depends on how the relaxation time changes with energy, and not on its length. The second set of values has scattering in proportion to the density of states, which in doped crystals missed measurements by more, nearly always falling short, and sometimes had the wrong sign.", "The highest power factor is sought among the dopings of 10¹⁷ to 10²¹ per cm³ that give the coefficient the carriers' own sign, and leave the Fermi level within 0.5 eV of the gap.", "Doping only moves the Fermi level in the static crystal's bands, which is crude at 10²¹ per cm³. Phonon drag and polarons are left out, and whether the crystal can be so doped or so heated isn't calculated.", "The remaining notes are on the crystal's structure and ground state.", "Without spin–orbit coupling, the gap in r²SCAN of a compound of Pb, Bi or Po can be far wider than the real one, as it is in PbTe and Bi₂Te₃."], "caution": "Some of these results are doubtful; see the notes after them.", "structure": {"cell": {"a": 6.333, "c": 12.638}, "sites": [["Zr", "8d", 0.2538, 0.25, 0.125], ["Ni", "4a", 0, 0, 0], ["Ru", "4b", 0, 0, 0.5], ["Bi", "8d", 0.7592, 0.25, 0.125]], "relaxed_in": "r²SCAN", "starting_structure": "a calculated one from the Open Quantum Materials Database"}, "values": {"net_doping_per_cm3": [1e+18, 1e+19, 1e+20, 1e+21], "seebeck_coefficient_microvolt_per_K": {"300 K": [-488, -293, -122, -34], "600 K": [-567, -386, -199, -66], "900 K": [-149, -402, -250, -94]}, "seebeck_coefficient_with_scattering_by_density_of_states_microvolt_per_K": {"300 K": [-433, -240, -82, -17], "600 K": [-509, -329, -147, -34], "900 K": [-181, -351, -193, -52]}, "seebeck_coefficient_by_axis_microvolt_per_K": {"a": {"300 K": [-490, -295, -125, -35], "600 K": [-573, -389, -201, -67], "900 K": [-200, -410, -252, -95]}, "c": {"300 K": [-478, -283, -112, -27], "600 K": [-543, -374, -188, -59], "900 K": [26, -362, -238, -89]}}, "conductivity_over_relaxation_time_1e18_per_ohm_m_s": {"300 K": [0.045, 0.44, 4.1, 32], "600 K": [0.041, 0.4, 3.9, 31], "900 K": [0.15, 0.4, 3.6, 30]}, "conductivity_over_relaxation_time_by_axis_1e18_per_ohm_m_s": {"a": {"300 K": [0.053, 0.53, 5.0, 40], "600 K": [0.05, 0.49, 4.8, 40], "900 K": [0.17, 0.49, 4.5, 38]}, "c": {"300 K": [0.028, 0.27, 2.3, 15], "600 K": [0.023, 0.23, 2.1, 15], "900 K": [0.1, 0.22, 1.9, 14]}}, "undoped_seebeck_coefficient_microvolt_per_K": {"600 K": -20, "900 K": -31}, "undoped_seebeck_coefficient_with_scattering_by_density_of_states_microvolt_per_K": {"600 K": 13, "900 K": -89}, "undoped_seebeck_coefficient_by_axis_microvolt_per_K": {"a": {"600 K": -99, "900 K": -88}, "c": {"600 K": 204, "900 K": 146}}, "undoped_conductivity_over_relaxation_time_1e18_per_ohm_m_s": {"600 K": 0.0081, "900 K": 0.14}, "undoped_conductivity_over_relaxation_time_by_axis_1e18_per_ohm_m_s": {"a": {"600 K": 0.009, "900 K": 0.16}, "c": {"600 K": 0.0063, "900 K": 0.1}}, "undoped_carriers_of_each_sign_per_cm3": {"600 K": 1e+17, "900 K": 2.1e+18}, "fermi_level_above_the_conduction_band_bottom_eV": {"300 K": [-0.08, -0.02, 0.07, 0.31], "600 K": [-0.22, -0.1, 0.04, 0.3], "900 K": [-0.31, -0.2, -0.01, 0.29]}, "conductivity_mass_in_electron_masses": {"300 K": [0.63, 0.64, 0.68, 0.88], "600 K": [0.7, 0.7, 0.73, 0.9], "900 K": [0.76, 0.76, 0.78, 0.93]}, "seebeck_mass_in_electron_masses": {"300 K": [0.96, 0.96, 1.0, 1.1], "600 K": [1.0, 1.0, 1.0, 1.1], "900 K": [1.0, 1.0, 1.1, 1.1]}, "highest_power_factor_over_relaxation_time_1e10_W_per_m_K2_s": {"300 K": 6.2, "600 K": 17, "900 K": 30}, "doping_at_that_power_factor_per_cm3": {"300 K": 9e+19, "600 K": 2e+20, "900 K": 4e+20}, "seebeck_coefficient_at_that_power_factor_microvolt_per_K": {"300 K": -132, "600 K": -138, "900 K": -141}, "gap_of_these_bands_eV": 0.67}, "ground_state": {"method": "r²SCAN", "program": "dft", "energy_above_hull_meV_per_atom": 0, "magnetic_order": "none"}, "notes_on_the_results": {"notes": ["The bands are r²SCAN's, corrected by a fit to HSE06's own levels at 35 k-points. Near the edges the fit misses a point that is left out of it by about 6 meV, on average.", "The bands have a gap of 0.67 eV, against a gap of 0.53 eV in r²SCAN with spin–orbit coupling. HSE06 was made self-consistent on a thin k-mesh, which can widen a narrow gap by about 0.05 eV.", "Within 0.3 eV of their bottom, the conduction bands have minima at a point near k = (0, 0, 0.75) (2 valleys) and at the zone-boundary point k = (0, 0, 1) (one valley, in one spin–orbit branch, 0.07 eV higher). Here k is in the reciprocal axes of the conventional cell. Valleys with a barrier of under 15 meV between them count as one. Where the coupling parts the spins, a valley that is named for a point may lie beside it.", "The undoped crystal's own electrons and holes change the coefficient by 10 μV/K or more up to 10¹⁸ per cm³ at 600 K and up to 10¹⁹ at 900 K, and the second set's often at heavier doping and lower temperature too. Those values hang on the gap, and on giving electrons and holes the same relaxation time.", "The undoped values hang on the gap, and the coefficient above all on the assumption that electrons and holes have the same relaxation time. At 600 K the two sets disagree even in its sign, so the bands alone don't settle it. At 300 K the gap is too wide for the sums to give them."]}, "run_times": {"this_property": ["r²SCAN+SOC single point with band energies, 5 runs (12 atoms, 75 k-points): from 26 s (bands at 5 k-points) to 91 s (bands at 84 k-points) on 16 vCPUs (Intel Xeon), summing to 4.3 min.", "Gaussian-process model of a hybrid's correction to the bands, 3 runs: 1 to 2 s each on 4 vCPUs (AMD EPYC), summing to 5 s.", "HSE06+SOC single point with band energies, 3 runs (12 atoms, 16 k-points, light settings): from 3.9 min to 7.9 min (both of those: bands at 9 k-points) on 16 vCPUs (Intel Xeon), summing to 17 min.", "BoltzTraP2, band interpolation and Boltzmann transport (12 atoms, 22 bands, 154 irreducible k-points): 7 s on 4 vCPUs (AMD EPYC).", "BoltzTraP2, band interpolation and search for valleys (12 atoms, 22 bands, 154 irreducible k-points): 3 s on 4 vCPUs (AMD EPYC).", "Together these used 5.7 vCPU-hours."]}}